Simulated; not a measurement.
{"formula": "YMgRh", "space_group": "Pnma", "property": "plasma frequency and Fermi velocity", "method": {"name": "r²SCAN", "program": "The DFT code and BoltzTraP2 26.3.1", "known_error": "In our tests on 28 metals, its plasma frequencies missed the measured ones by 13% in the median and were mostly too high, most of all in the magnets Fe and FeSn, at 1.7 and 2.6 times the measured."}, "notes": ["BoltzTraP2 interpolated the bands from 966 irreducible k-points. The sums over the Fermi surface are at 300 K, without spin–orbit coupling. The plasma frequency is Drude's, unscreened. All electrons are taken to have one mean free path λ, which isn't calculated. Correlations that make electrons heavier are left out."], "caution": "The crystal's structure or ground state is in some doubt; see the notes after the results.", "structure": {"cell": {"a": 7.057, "b": 4.094, "c": 8.539}, "sites": [["Y", "4c", 0.0362, 0.25, 0.176], ["Mg", "4c", 0.1362, 0.25, 0.5574], ["Rh", "4c", 0.252, 0.25, 0.8689]], "relaxed_in": "r²SCAN", "starting_structure": "a calculated one from the Alexandria database"}, "values": {"plasma_frequency_eV": 3.76, "rms_fermi_velocity_1e5_m_per_s": 4.74, "resistivity_times_mean_free_path_1e-16_ohm_m2": 17.9, "lowest_plasma_frequency_eV": 3.4, "highest_plasma_frequency_eV": 4.12, "resistivity_times_mean_free_path_along_best_axis_1e-16_ohm_m2": 14.2, "resistivity_times_mean_free_path_along_worst_axis_1e-16_ohm_m2": 21.8}, "ground_state": {"method": "r²SCAN", "program": "dft", "energy_above_hull_meV_per_atom": 0, "magnetic_order": "none"}, "notes_on_the_results": {"notes": ["The plasma frequency is 4.12 eV along b, 3.73 along a and 3.40 along c, with a root mean square of 3.76. On their own k-mesh, these sums have 0.50 states per eV and atom at the Fermi level.", "The resistivity times λ is 14.2 × 10⁻¹⁶ Ω m² along b, 19.6 along a and 21.8 along c, with a harmonic mean of 17.9.", "The remaining notes are on the crystal's structure and ground state.", "Learned potentials relaxed some other structures of this formula and put them higher, and DFT didn't calculate them, so one may still be lower."]}, "run_times": {"this_property": ["r²SCAN single point with band energies, 7 runs (12 atoms, 168 k-points): from 9 s (bands at 69 k-points) to 26 s (bands at 966 k-points) on 16 vCPUs (AMD EPYC), summing to 1.9 min.", "BoltzTraP2, band interpolation and Boltzmann transport, 4 runs (12 atoms, 6 bands): from 5 s (385 irreducible k-points) to 9 s (966 irreducible k-points) on 4 vCPUs (AMD EPYC), summing to 31 s.", "Together these used 32 vCPU-minutes."]}}